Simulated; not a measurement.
{"formula": "Na2MnHf2Se6", "space_group": "C2/m", "property": "orbital make-up of the electronic states", "method": {"name": "r²SCAN+rVV10, with Löwdin's projections of the states", "program": "our DFT code", "known_error": "In our tests on 61 crystals, our DFT code and VASP agreed within 0.05 eV on a centre and 1 point on a share nine times in ten, but another choice of orbitals often changes a share by 10 to 60% of itself, and typically moves a centre by 0.1 eV, or by 0.3 for an early metal's d and 0.7 for a metal's p."}, "notes": ["Our DFT code projects the states on free atoms' orbitals, made orthogonal by Löwdin's method, and our own script averages over energy, so counts and shares are approximate.", "A shell's centre is the mean energy of the middle 80% of its filled states, over all its element's atoms, and its marks are the means around their 10% and 90% points. Its count includes its share of the bonds, so a formally empty shell has one too.", "Energies are from the valence-band top, and states are counted down to −12 eV, or −17 for Hf 5d and Se 4p. A shell may have gaps between its marks, so its centre is a mean and needn't be a level. Weight in a distant band can pull a mark far out, and the centre too.", "The shares of the highest filled and the lowest empty state are means over any states that are degenerate with them. Those within 0.3 eV can differ, since a flatter band nearby can outweigh that state.", "The rest of the states lies in shells that aren't named, such as most elements' outer s, or in no orbital, as between the atoms. Most metals' empty p shells aren't projected on, so their neighbours' counts and shares take in part of that weight.", "These states are calculated without spin–orbit coupling, which would split Hf 5d and Se 4p.", "The remaining notes are on the crystal's structure and ground state.", "Without a U, the gap in r²SCAN+rVV10 of a compound with moments on an open d shell can be several times too narrow.", "r²SCAN+rVV10 can choose the wrong magnetic order, or give one to a crystal that really has none."], "values": {"filled_shells": {"Mn 3d": {"electrons_per_atom": 5.3, "centre_eV": -2.78, "lower_mark_eV": -3.9, "upper_mark_eV": -0.9}, "Hf 5d": {"electrons_per_atom": 2.6, "centre_eV": null, "lower_mark_eV": null, "upper_mark_eV": -1.7}, "Se 4p": {"electrons_per_atom": 4.8, "centre_eV": -2.62, "lower_mark_eV": -4.3, "upper_mark_eV": -0.9}}, "shares_within_0.3_eV_of_the_valence_band_top_percent": {"Se 4p": 67, "Mn 3d": 24, "Hf 5d": 6, "the rest": 3}, "shares_within_0.3_eV_of_the_conduction_band_bottom_percent": {"Hf 5d": 65, "Se 4p": 13, "Mn 3d": 10, "the rest": 12}, "shares_of_the_highest_filled_state_percent": {"Se 4p": 71, "Mn 3d": 23, "Hf 5d": 3, "the rest": 3}, "shares_of_the_lowest_empty_state_percent": {"Hf 5d": 66, "Se 4p": 13, "Mn 3d": 8, "the rest": 13}}, "structure": {"cell": {"a": 6.628, "b": 11.546, "c": 7.258, "beta": 107.56}, "sites": [["Na", "4g", 0, 0.164, 0], ["Mn", "2c", 0, 0, 0.5], ["Hf", "4h", 0, 0.3329, 0.5], ["Se", "4i", 0.2676, 0, 0.2807], ["Se", "8j", 0.2427, 0.1693, 0.7203]], "relaxed_in": "r²SCAN+rVV10", "starting_structure": "a calculated one from the Alexandria database"}, "ground_state": {"method": "r²SCAN+rVV10", "program": "our DFT code", "energy_above_hull_meV_per_atom": 7, "magnetic_order": "antiferromagnetic"}, "notes_on_the_results": {"notes": ["Part of Hf 5d lies far down, among the s bands, which pull its lower mark down to −10.9 eV, and can pull its centre too, which comes out at −3.72 eV, so neither is given as a value."]}, "run_times": {"this_property": ["Our DFT code, r²SCAN+rVV10 single point with density of states (22 atoms, 48 k-points, 360-point k-mesh for the density of states, spin-polarised): 2.8 min on 16 vCPUs (Intel Xeon)."]}}